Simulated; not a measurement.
{"formula": "YNiO3", "space_group": "R-3c", "property": "magnetic moments under pressure", "method": {"name": "r²SCAN+U (U = 2.4 eV on Ni), from cells of slightly less and more volume with the shape and atoms relaxed, at 0 K", "program": "dft", "known_error": "In our tests of r²SCAN on three strongly magnetic metals, the net moment's fall with pressure was within 12% of the measured one in two of them, but three times too small in YFe₂, and in 29 crystals whose d ln m/d ln V was 1 or more, another meta-GGA found no magnetic order in half, and typically differed by a factor of two in the rest."}, "notes": ["The remaining notes are on the crystal's structure and ground state.", "r²SCAN+U can choose the wrong magnetic order, or give one to a crystal that really has none."], "caution": "Some of these results are doubtful; see the notes after them.", "structure": {"cell": {"a": 5.395, "c": 12.486}, "sites": [["Y", "6a", 0, 0, 0.25], ["Ni", "6b", 0, 0, 0], ["O", "18e", 0.413, 0, 0.25]], "relaxed_in": "r²SCAN+U (U = 2.4 eV on Ni)", "starting_structure": "a calculated one from the Alexandria database"}, "values": {"log_moment_slope_with_log_volume": 1.3, "hydrostatic_bulk_modulus_GPa": 189}, "ground_state": {"method": "r²SCAN+U", "program": "dft", "energy_above_hull_meV_per_atom": 47, "magnetic_order": "ferromagnetic"}, "notes_on_the_results": {"notes": ["With 2% less and more volume (steps of 0.02 in ln V), and the shape and atoms relaxed, in the same magnetic order, the pressure changes by +3.95 and −3.59 GPa, which is a bulk modulus of 189 GPa. Each 1% of volume changes a by 0.28% and c by 0.43%.", "The integral of the spin density's size, which is 0.30 μB per atom, changes by −2.53% when squeezed and by +2.66% when stretched, so d ln m/d ln V is 1.30. The net moment doesn't change.", "Its elastic constants didn't settle whether the structure is mechanically stable, and these results are for it with its symmetry kept.", "The remaining notes are on the crystal's structure and ground state.", "The crystal lies 47 meV per atom above another structure of this formula, one from the Materials Project in space group Pnma.", "The Ni ions lie on a symmetry axis and, by a rough count from the net moment, may have their d level partly filled, and no run started from a Jahn–Teller distortion that alternates from ion to ion. So r²SCAN+U could have missed a gap that needs such a distortion, or an order of the orbitals or charges.", "The crystal comes out as a metal with its U, which suits insulators: a U favours moments, and an order of charges or orbitals that would open a gap can be missed."]}, "run_times": {"this_property": ["r²SCAN+U relaxation in a fixed cell, 5 runs (10 atoms, 1,024 k-points, spin-polarised): from 12 s (1 step) to 21 s (3 steps) on 16 vCPUs (AMD EPYC), summing to 82 s."]}}